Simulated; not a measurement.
{"formula": "C10H9Cl2NO3", "space_group": "P-1", "property": "Bader charges", "method": {"name": "r²SCAN+rVV10, with Bader's analysis of the density", "program": "our DFT code", "known_error": "In our tests on over 100 crystals, our DFT code's and VASP's mean charges of an element differed by 0.01 e in the median, and by about 0.3 e at most, in perchlorates, where our DFT code's match a calculation with all the electrons."}, "notes": ["Sites are numbered by element in the order of the structure's list, and are given only where an element's atoms differ by 0.05 e or more.", "A Bader charge is not an oxidation state: in a salt it's usually smaller, and in an alloy it also counts how the atoms share the space.", "Our own script averages the atoms' charges, and gives any maximum of the density on a bond between two like atoms of a non-metal or metalloid to those atoms.", "The remaining notes are on the crystal's structure and ground state.", "In a crystal of molecules, the gap in r²SCAN+rVV10 was typically 35 to 45% narrower than by G₀W₀ in our tests."], "caution": "The crystal's structure or ground state is in some doubt; see the notes after the results.", "values": {"mean_charges_e": {"C": 0.15, "H": 0.07, "O": -0.71, "N": 0.34, "Cl": -0.17}, "charges_of_unlike_sites_e": {"C1": 0.12, "C2": 0.47, "C3": 0.1, "C4": -0.01, "C5": 0.6, "C6": -0.02, "C7": 0.28, "C8": 0.03, "C9": 0.0, "C10": -0.01, "H1": 0.09, "H2": 0.09, "H3": 0.1, "H4": 0.06, "H5": 0.07, "H6": 0.03, "H7": 0.02, "H8": 0.11, "H9": 0.03, "O1": -1.14, "O2": -0.52, "O3": -0.48}, "mean_basin_volumes_Å3": {"C": 9.5, "H": 6.2, "O": 15.0, "N": 6.9, "Cl": 28.6}}, "structure": {"cell": {"a": 7.078, "b": 7.722, "c": 10.607, "alpha": 83.82, "beta": 87.36, "gamma": 65.72}, "sites": [["C", "2i", 0.0609, 0.2374, 0.1256], ["C", "2i", 0.1003, 0.2532, 0.2593], ["C", "2i", 0.1056, 0.649, 0.9421], ["C", "2i", 0.2119, 0.1817, 0.5144], ["C", "2i", 0.2251, 0.0349, 0.4435], ["C", "2i", 0.2627, 0.1451, 0.6419], ["C", "2i", 0.2872, 0.8511, 0.5081], ["C", "2i", 0.3274, 0.9619, 0.7057], ["C", "2i", 0.3372, 0.816, 0.6366], ["C", "2i", 0.3819, 0.9262, 0.8437], ["H", "2i", 0.0397, 0.6551, 0.6928], ["H", "2i", 0.1789, 0.1217, 0.0798], ["H", "2i", 0.1661, 0.3253, 0.4698], ["H", "2i", 0.2192, 0.3091, 0.2646], ["H", "2i", 0.2554, 0.2624, 0.6925], ["H", "2i", 0.2418, 0.9607, 0.9019], ["H", "2i", 0.458, 0.016, 0.8678], ["H", "2i", 0.3901, 0.6703, 0.6796], ["H", "2i", 0.517, 0.223, 0.1295], ["O", "2i", 0.1769, 0.0613, 0.3199], ["O", "2i", 0.2743, 0.5595, 0.5085], ["O", "2i", 0.34, 0.6891, 0.3302], ["N", "2i", 0.3013, 0.6906, 0.4441], ["Cl", "2i", 0.1379, 0.6819, 0.0963], ["Cl", "2i", 0.3093, 0.4594, 0.8848]], "relaxed_in": "r²SCAN+rVV10", "starting_structure": "a measured one from the Crystallography Open Database"}, "ground_state": {"method": "r²SCAN+rVV10", "program": "our DFT code", "energy_above_hull_meV_per_atom": 439, "magnetic_order": "none"}, "notes_on_the_results": {"notes": ["The remaining notes are on the crystal's structure and ground state.", "Its volume ends 9% smaller and its cell's a ends 6% shorter than in the measured structure from which it began. The calculation leaves out thermal and zero-point expansion."]}, "run_times": {"this_property": ["Our DFT code, r²SCAN+rVV10 single point with Bader charges (50 atoms, 80 k-points): 18 s on 16 vCPUs (AMD EPYC)."]}}